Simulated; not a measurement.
{"formula": "LiTaO3", "space_group": "R3c", "property": "Seebeck coefficient against doping and temperature", "of": {"carriers": "electrons"}, "method": {"name": "Boltzmann equation at a constant relaxation time, on r²SCAN's bands with spin–orbit coupling", "program": "The DFT code and BoltzTraP2 26.3.1", "known_error": "In our only tests with gaps over 1 eV in r²SCAN, on three oxides and TiCoSb, whose gaps reach 2.2 eV, it fell short of all 14 measured coefficients, typically by a third."}, "notes": ["BoltzTraP2 interpolated the bands from 256 k-points that symmetry leaves distinct, and misses further points near the edges by about 1 meV.", "Each mass is that of one parabolic band with as many electrons and the same conductivity or Seebeck coefficient.", "The values without an axis are for grains of all orientations side by side.", "While one sign of carrier conducts, the coefficient depends on how the relaxation time changes with energy, and not on its length. The second set of values has scattering in proportion to the density of states, which in doped crystals missed measurements by more, nearly always falling short, and sometimes had the wrong sign.", "Doping only moves the Fermi level in the static crystal's bands, which is crude at 10²¹ per cm³. Phonon drag and polarons are left out, and whether the crystal can be so doped or so heated isn't calculated.", "The remaining notes are on the crystal's structure and ground state.", "In a wide-gap oxide of Ti, V, Nb, Ta, Mo or W, the gap in r²SCAN is typically 0 to 15% below the measured edge of absorption, by our tests.", "With spin–orbit coupling a gap in r²SCAN is usually too narrow, so it needn't be nearer the real one than the gap without."], "caution": "Some of these results are doubtful; see the notes after them.", "values": {"net_doping_per_cm3": [1e+18, 1e+19, 1e+20, 1e+21], "seebeck_coefficient_microvolt_per_K": {"300 K": [-656, -459, -274, -128], "600 K": [-772, -574, -378, -190], "900 K": [-815, -617, -419, -223]}, "seebeck_coefficient_with_scattering_by_density_of_states_microvolt_per_K": {"300 K": [-560, -362, -173, -75], "600 K": [-686, -488, -296, -142], "900 K": [-758, -560, -364, -185]}, "seebeck_coefficient_by_axis_microvolt_per_K": {"a": {"300 K": [-671, -474, -286, -130], "600 K": [-779, -580, -383, -193], "900 K": [-819, -621, -423, -226]}, "c": {"300 K": [-644, -447, -263, -126], "600 K": [-766, -568, -372, -187], "900 K": [-811, -613, -415, -220]}}, "conductivity_over_relaxation_time_1e18_per_ohm_m_s": {"300 K": [0.017, 0.17, 1.7, 18], "600 K": [0.018, 0.18, 1.8, 18], "900 K": [0.017, 0.17, 1.7, 17]}, "conductivity_over_relaxation_time_by_axis_1e18_per_ohm_m_s": {"a": {"300 K": [0.012, 0.12, 1.2, 14], "600 K": [0.013, 0.13, 1.3, 14], "900 K": [0.013, 0.13, 1.3, 13]}, "c": {"300 K": [0.028, 0.28, 2.8, 27], "600 K": [0.027, 0.27, 2.7, 26], "900 K": [0.025, 0.25, 2.5, 25]}}, "fermi_level_above_the_conduction_band_bottom_eV": {"300 K": [-0.12, -0.06, 0.0, 0.1], "600 K": [-0.31, -0.19, -0.07, 0.07], "900 K": [-0.53, -0.35, -0.17, 0.03]}, "conductivity_mass_in_electron_masses": {"300 K": [1.7, 1.6, 1.6, 1.5], "600 K": [1.6, 1.6, 1.6, 1.6], "900 K": [1.6, 1.6, 1.6, 1.7]}, "seebeck_mass_in_electron_masses": {"300 K": [3.5, 3.6, 3.8, 4.9], "600 K": [4.3, 4.3, 4.4, 4.4], "900 K": [4.0, 4.0, 4.0, 3.9]}, "highest_power_factor_over_relaxation_time_1e10_W_per_m_K2_s": {"300 K": 30, "600 K": 65, "900 K": 85}, "doping_at_that_power_factor_per_cm3": {"300 K": 1e+21, "600 K": 1e+21, "900 K": 1e+21}, "seebeck_coefficient_at_that_power_factor_microvolt_per_K": {"300 K": -128, "600 K": -190, "900 K": -223}, "gap_of_these_bands_eV": 4.24}, "structure": {"cell": {"a": 5.137, "c": 13.801}, "sites": [["Li", "6a", 0, 0, 0], ["Ta", "6a", 0, 0, 0.2169], ["O", "18b", 0.0472, 0.3437, 0.2857]], "relaxed_in": "r²SCAN", "starting_structure": "a measured one from the Crystallography Open Database"}, "ground_state": {"method": "r²SCAN", "program": "dft", "energy_above_hull_meV_per_atom": 0, "magnetic_order": "none"}, "notes_on_the_results": {"notes": ["The bands have a gap of 4.24 eV, against a gap of 4.36 eV without spin–orbit coupling.", "Within 0.3 eV of their bottom, the conduction bands have minima at Γ (one valley), at a point near k = (0.14, 0.43, 1) (6 valleys, with one spin, 0.06 eV higher) and at Γ (one valley, 0.10 eV higher). Here k is in the reciprocal axes of the conventional cell. Valleys with a barrier of under 15 meV between them count as one. Where the coupling parts the spins, a valley that is named for a point may lie beside it.", "The highest power factor is sought among the dopings of 10¹⁷ to 10²¹ per cm³ that give the coefficient the carriers' own sign, and leave the Fermi level within 0.5 eV of the gap. At 300, 600 and 900 K it is still rising at one of those limits.", "The remaining notes are on the crystal's structure and ground state.", "Learned potentials relaxed some other structures of this formula and put them higher, and DFT didn't calculate them, so one may still be lower."]}, "run_times": {"this_property": ["r²SCAN+SOC single point with band energies, 3 runs (10 atoms, 108 k-points): from 17 s (bands at 46 k-points) to 23 s (bands at 193 k-points) on 16 vCPUs (AMD EPYC), summing to 59 s.", "BoltzTraP2, band interpolation and Boltzmann transport (10 atoms, 22 bands, 256 irreducible k-points): 20 s on 4 vCPUs (AMD EPYC).", "BoltzTraP2, band interpolation and search for valleys (10 atoms, 22 bands, 256 irreducible k-points): 6 s on 4 vCPUs (AMD EPYC).", "Together these used 17 vCPU-minutes."]}}